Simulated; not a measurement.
{"formula": "PbCeAg2Br8", "space_group": "P-1", "property": "electric field gradients and quadrupole couplings", "method": {"name": "r²SCAN+rVV10", "program": "dft", "known_error": "In our tests on 74 crystals, 83 quadrupole couplings of various elements lay typically 10% from the measured ones, and within 25% four times in five, though small ones can be far off."}, "notes": ["The gradients are for atoms at rest. Vzz is the tensor's principal value of largest size. A coupling is the size of eQVzz/h, for the isotope's tabulated quadrupole moment Q (Stone, IAEA, INDC(NDS)-0833, 2021). A site's number counts its element's sites in the structure's order.", "Spin–orbit coupling is left out, which can move the gradients at and beside Pb and Ce. In our tests it moved some heavy elements' by next to nothing, and Bi's in Bi₂Se₃ by over half.", "We haven't compared a gradient at Pb with measurement, so the known error doesn't cover it.", "The remaining notes are on the crystal's structure and ground state.", "r²SCAN leaves the 4f electron of trivalent Ce at the Fermi level, which can make an insulator a metal. A partly filled 4f shell has several states in r²SCAN, and a calculation can end in one that is up to 0.1 eV per atom above the lowest.", "r²SCAN+rVV10 puts Cu's and Ag's filled d levels too high, so such a compound's gap is typically 1 to 2 eV too narrow, and can close."], "caution": "Some of these results are doubtful; see the notes after them.", "values": {"sites": {"Ag": {"Vzz_1e21_V_per_m2": -8.37, "asymmetry": 0.29}, "Pb": {"Vzz_1e21_V_per_m2": -17.4, "asymmetry": 0.7}, "Ce": {"Vzz_1e21_V_per_m2": null}, "Br1": {"Vzz_1e21_V_per_m2": -8.57, "asymmetry": 0.31, "Vzz_axis": "at 60° to its shortest bond (to Ag)", "isotope": "79Br", "quadrupole_coupling_size_MHz": 64.0, "highest_NQR_line_MHz": 32.5}, "Br2": {"Vzz_1e21_V_per_m2": -11.9, "asymmetry": 0.61, "Vzz_axis": "at 86° to its shortest bond (to Ce)", "isotope": "79Br", "quadrupole_coupling_size_MHz": 88.5, "highest_NQR_line_MHz": 46.9}, "Br3": {"Vzz_1e21_V_per_m2": -12.9, "asymmetry": 0.98, "isotope": "79Br", "quadrupole_coupling_size_MHz": 96.1, "highest_NQR_line_MHz": 55.2}, "Br4": {"Vzz_1e21_V_per_m2": -13.1, "asymmetry": 0.5, "Vzz_axis": "at 88° to its shortest bond (to Ag)", "isotope": "79Br", "quadrupole_coupling_size_MHz": 97.5, "highest_NQR_line_MHz": 50.7}}}, "structure": {"cell": {"a": 6.784, "b": 6.829, "c": 8.808, "alpha": 108.51, "beta": 90.1, "gamma": 101.15}, "sites": [["Ag", "2i", 0.5022, 0.7064, 0.1911], ["Pb", "1a", 0, 0, 0], ["Ce", "1b", 0, 0, 0.5], ["Br", "2i", 0.0849, 0.7243, 0.1995], ["Br", "2i", 0.1294, 0.7658, 0.6741], ["Br", "2i", 0.3813, 0.2411, 0.5158], ["Br", "2i", 0.4154, 0.2592, 0.0883]], "relaxed_in": "r²SCAN+rVV10", "starting_structure": "a calculated one from the Alexandria database"}, "ground_state": {"method": "r²SCAN+rVV10", "program": "dft", "energy_above_hull_meV_per_atom": 43, "magnetic_order": "none"}, "notes_on_the_results": {"notes": ["In 10²¹ V/m², Vzz comes out as +7.86 (asymmetry 0.77) at Ce. That isn't given as a value, since the f shell may be partly filled, and this calculation can't be relied on for which of its orbitals are filled.", "By Löwdin's projections, Br2's p orbital along the axis of Vzz holds 1.85 electrons, and the two across it 1.72 each on average; Br3's p orbital along the axis of Vzz holds 1.85 electrons, and the two across it 1.73 each on average; Br4's p orbital along the axis of Vzz holds 1.90 electrons, and the two across it 1.79 each on average. These counts move charge from anions to cations, so they compare only between sites with like neighbours, and to about 0.03 electron. In our tests an imbalance of under 0.2 electron followed the gradient poorly.", "Where the asymmetry is near 1, Vzz's sign and axis say little.", "The remaining notes are on the crystal's structure and ground state.", "Its Ce comes out tetravalent, with no moment, which is doubtful in a compound without N, O, F or Cl: in our tests Ce was trivalent in all 30 such compounds that had a gap and a measured structure, though most of their formulas ask for that. So the real crystal, if it exists, may have moments on Ce, and then a narrower gap or none, whatever the method's usual error."]}, "run_times": {"this_property": ["r²SCAN+rVV10 single point with electric field gradients (12 atoms, 120 k-points): 50 s on 16 vCPUs (Intel Xeon).", "r²SCAN+rVV10 single point (12 atoms, 120 k-points): 43 s on 16 vCPUs (Intel Xeon).", "Together these used 25 vCPU-minutes."]}}